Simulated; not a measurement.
{"formula": "Nb2O5", "space_group": "C2/c", "property": "a calculation that gave no result", "of": {"calculation": "a search for hops in a learned potential", "settings": {"ion": "O", "by": "interstitial"}}, "method": {"name": "a search for hops in a learned potential, for the crystal as relaxed in r²SCAN", "program": "UPET 0.3.1, and the DFT code"}, "notes": ["The remaining notes are on the crystal's structure and ground state.", "In a wide-gap oxide of Ti, V, Nb, Ta, Mo or W, the gap in r²SCAN is typically 0 to 15% below the measured edge of absorption, by our tests."], "caution": "Some of these results are doubtful; see the notes after them.", "structure": {"cell": {"a": 12.795, "b": 4.893, "c": 5.578, "beta": 104.56}, "sites": [["Nb", "8f", 0.1403, 0.2423, 0.251], ["O", "4e", 0, 0.1057, 0.25], ["O", "8f", 0.1099, 0.4453, 0.9733], ["O", "8f", 0.2055, 0.07, 0.628]], "relaxed_in": "r²SCAN", "starting_structure": "a measured one from the Crystallography Open Database"}, "ground_state": {"method": "r²SCAN", "program": "dft", "energy_above_hull_meV_per_atom": 0, "magnetic_order": "none"}, "notes_on_the_results": {"notes": ["No barrier is given for interstitial O, since the search in the learned potential failed to reach the saddle of a hop that may decide the barrier, and a second search, in PET-OMat, gave no sound path either. So DFT had no sound path to calculate. The search ran in the learned potential PET-MAD, in a supercell of 84 atoms that repeats every 10.4 Å, with the crystal's lattice held. The interstitial and its saddles were then relaxed again in a cell of 252 atoms (12.8 Å), whose energies are given. The potential has no notion of charge. The interstitial can rest in several forms. Form A is at (0.49, 0.57, 0.11), with 2 Nb at 2.13 Å and 1 O at 1.46 Å. Form B, which is 0.08 eV higher, is at (0.43, 0.22, 0.10), with 1 Nb at 1.98 Å and 1 O at 1.46 Å. Form C, which is 0.16 eV higher, is at (0.46, 0.44, 0.20), with 1 Nb at 2.02 Å and 1 O at 1.45 Å. Form D, which is 0.20 eV higher, is at (0.13, 0.12, 0.64), with 2 Nb at 2.00 to 2.27 Å and 1 O at 1.46 Å. Energies are counted from the interstitial's lowest form. The interstitial's lowest hops are one from form A to form C, of 0.98 Å, with its saddle at 0.22 eV; one from form D to form D, in which 2 atoms move together, by 2.79 and 1.00 Å, at 0.60 eV; one from form C to form D, in which 2 atoms move together, by 2.32 and 2.20 Å, at 0.80 eV in the smaller cell; one from form A to form A, of 2.26 Å, at 0.83 eV in the smaller cell; one from form A to form B, of 2.45 Å, at 1.48 eV in the smaller cell. A saddle that is given only for the smaller cell couldn't be followed into the larger. Of 40 candidate hops, 5 were followed to a saddle. As the potential relaxes them, without DFT, the hops that it followed to a saddle cross the crystal along c at 0.60 eV, which is at best an upper limit. That figure doesn't count as a value. Halfway along, and roughly relaxed by the potential in the smaller cell, 3 hops whose saddles weren't reached lie at 0.01 eV, 0.25 eV and 0.31 eV. The search broke down there, so that is no result. Every barrier, place, length and energy here, but the perfect crystal's, comes from structures that the learned potential relaxed and DFT didn't. Fixed settings of the search for hops, unless a run says otherwise: BFGS relaxes the defect's forms to 0.015 eV/Å or for 150 steps, whichever comes first. A band starts with 5 to 9 images between its ends, and has springs of 1 eV/Å² and the improved tangent. FIRE moves it to 0.3 eV/Å or for 25 steps, and then, with its top image climbing and looser limits for the others, to 0.04 eV/Å or for 80 steps. A band that passes a resting place is split there. A top image that hasn't settled is then moved on its own, by BFGS. A hop is given up if its ends relax to other places, if over 0.12 eV/Å is left on its top image, or if an atom jumps over 2.2 Å between images. In a larger cell BFGS relaxes each form and saddle to 0.01 eV/Å or for 110 steps, with a saddle kept from moving along its band. Any band still running 120 minutes into the search is stopped, and so is any relaxation at 180 minutes. Within one search, any second potential only recalculates the energies, with no atom moved, and its figures aren't given here.", "In hindsight, the atoms don't move in step in the hop whose moves are 2.32 and 2.20 Å, though they're said to move together. At the top of its path, at least one of them has under a third of the fastest one's pace, for the length of its move."]}, "run_times": {"this_calculation": ["The learned potential PET-MAD, relaxations and nudged elastic bands for an interstitial's hops (85 atoms, at least 5 paths, minima and saddles relaxed again with 253 atoms): 59 min on 16 vCPUs (AMD EPYC).", "The learned potential PET-OMat, relaxations and nudged elastic bands for an interstitial's hops (85 atoms, at least 5 paths, minima and saddles relaxed again with 253 atoms): 54 min on 16 vCPUs (AMD EPYC).", "Together these used 30 vCPU-hours."]}}